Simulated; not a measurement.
{"material": "amorphous SiO₂/largely crystalline HfO₂ with an oxide layer of 75% Mo and 25% Ba", "family": "dipole layers between amorphous silica and largely crystalline hafnia", "design": {"dopant": "Mo", "codopant": "Ba", "share": 25}, "added_cations_1e14_per_cm2": {"Ba": 1.81, "Mo": 5.44}, "method": "Learned potentials made this structure. NEP89 quenched the two films, and PET-MAD relaxed them, and then, with every mass set to 25 u, melted the middle of the stack at 5000 K, held it at 3200 K for 4.5 ps, cooled it to 1400 K in 9 ps and then to 100 K, and relaxed it. r²SCAN at 500 eV (PAW, Γ point, dipole correction) then relaxed it for up to 12 steps, towards 0.12 eV/Å. Atoms tagged 0 stayed where the potentials put them, and those tagged 2 moved as one body. The undoped stacks' and crystalline oxides' values were calculated beforehand in the DFT code, with the same PAW files. A threshold shift is the vacuum step of a blank, which is the same stack with a layer of HfO₂, less this stack's.", "check_against_measurements": "This method missed its check: for six elements, differences between mean shifts were 0.32 V off, where 0.25 was allowed and predicting no change gives 0.44. That supports a large change's direction, and not its size. The other quantities are unchecked. No measured shift was compared for Ba. No measured shift was compared for Mo.", "limits": "There is no silicon channel, gate metal or fixed charge, and the layer was put at the interface by hand. The potentials have no explicit long-range electrostatics. PET-MAD's energies favour large dipoles more than r²SCAN's do, so it probably exaggerates differences between layers. The slab's free faces can set its gap. The melt's height is fixed by an assumed volume for each oxide, which the added thickness mostly repeats.", "note": "This is one small glass. Its step scatters from glass to glass by 0.6 to 1.2 V, depending on the layer, so only the mean of many is a prediction. A state's shares are as the DFT code divides it among the atoms, and another division would give other shares.", "zero_of_the_shifts": "The blank only adds HfO₂ to HfO₂, which should shift nothing, yet its vacuum step lies 0.26 ± 0.05 V from that of the stack with no layer, for an unknown cause. So the zero of these shifts is unsure by about that much, and those from the blank were mostly more negative than the measured ones.", "threshold_shift_of_all_cells_V": {"mean": -0.727, "standard_error": 0.089, "cells": 125, "mean_from_the_stack_with_no_layer": -0.458}, "r2SCAN": {"vacuum_step_hafnia_less_silica_eV": -2.25, "slab_gap_eV": 1.114, "highest_filled_state_shares": {"Si": 0.05, "O": 0.94, "Hf": 0.0, "Mo": 0.0, "Ba": 0.01}, "lowest_empty_state_shares": {"Si": 0.01, "O": 0.37, "Hf": 0.01, "Mo": 0.62, "Ba": 0.0}, "threshold_shift_V": 0.108, "largest_force_left_eV_per_angstrom": 0.083, "dopants": {"Ba": {"effective_coordination_number": 4.72, "oxygen_bond_angstrom": 2.632, "share_of_its_oxygens_on_Si": 0.5, "share_of_its_oxygens_on_Hf": 0.17}, "Mo": {"effective_coordination_number": 4.2, "oxygen_bond_angstrom": 1.81, "share_of_its_oxygens_on_Si": 0.25, "share_of_its_oxygens_on_Hf": 0.29}}, "Si_O_Si_bridges": 43, "oxygens_on_one_Si": 10, "O_O_bonds": 0}, "structure_from_the_learned_potentials": {"cell_angstrom": [10.5, 10.5, 31.0], "elements": "Si Si O O O Si O Si Si O O Si O O Si O O O O O O Si O O Si Si Si Si O O O Si O O O O Si O Si O O O O O Si O O O Si O O Si O Si O O Si O O O Si O Si O O O O O Si O Si O Hf O Hf O O O O O O O O O Hf Hf Hf Hf O O O O O O O Hf Hf Hf O O O O O Hf Hf O O O O Hf O Hf O O O Hf O Hf Hf O Hf O O Hf O O O O Hf Hf Hf O Hf O O O O O Hf O Hf O O O O O O O O O O O Mo Ba O O Mo Mo O Mo O Ba O Mo O O O O O O O Mo", "tags": "1101001110111000010010110100001001100010000000110111110001011111001110111111111111212121212221121122212222212222121221221212122121211121211112221111111111111111111111111111", "positions_angstrom": [[8.482, 5.986, 11.883], [5.674, 7.5, 9.829], [6.332, 1.3, 5.465], [1.443, 6.573, 12.438], [5.314, 8.679, 8.672], [4.929, 1.329, 6.318], [4.453, 1.701, 12.341], [7.315, 3.494, 10.6], [0.475, 10.428, 11.889], [9.841, 3.925, 7.192], [5.827, 2.798, 10.381], [8.331, 1.032, 12.339], [1.332, 3.756, 11.71], [1.359, 10.039, 5.711], [8.41, 9.022, 7.659], [3.289, 8.158, 5.892], [5.456, 6.79, 6.688], [7.307, 4.923, 11.418], [3.045, 9.826, 7.904], [9.927, 9.384, 7.23], [4.416, 6.471, 10.281], [8.284, 3.799, 7.653], [3.14, 2.603, 10.203], [2.633, 2.661, 14.268], [10.483, 0.13, 6.357], [1.664, 7.923, 13.405], [7.74, 1.018, 6.239], [6.879, 6.454, 7.383], [4.402, 2.863, 6.399], [0.426, 1.409, 7.227], [1.274, 1.118, 11.128], [3.821, 6.833, 6.671], [3.861, 0.31, 5.628], [7.422, 4.93, 15.844], [8.052, 6.151, 13.475], [8.003, 7.577, 7.054], [0.567, 2.962, 7.618], [3.082, 6.84, 8.149], [1.53, 2.611, 10.547], [7.867, 2.301, 7.226], [8.279, 9.181, 9.251], [9.19, 0.723, 5.485], [6.716, 6.516, 9.002], [3.444, 5.372, 6.044], [4.472, 10.071, 8.678], [1.948, 3.514, 7.044], [9.863, 0.743, 12.799], [4.435, 0.315, 10.143], [2.856, 9.693, 6.274], [0.427, 7.835, 14.527], [8.174, 2.369, 11.429], [3.313, 5.773, 9.322], [6.126, 8.12, 11.186], [8.588, 5.672, 14.94], [8.104, 3.951, 9.245], [0.556, 2.949, 9.236], [3.469, 4.04, 6.994], [1.42, 9.389, 12.681], [7.447, 10.14, 7.021], [3.088, 7.851, 14.037], [7.588, 4.085, 17.221], [10.157, 9.512, 10.848], [1.018, 5.356, 11.455], [9.894, 5.34, 11.429], [3.98, 4.497, 8.499], [5.157, 0.792, 7.852], [1.892, 5.574, 10.072], [7.789, 10.187, 11.625], [4.503, 1.855, 10.688], [7.414, 4.981, 6.958], [8.599, 9.023, 10.807], [8.598, 7.501, 11.347], [7.729, 6.406, 21.446], [0.752, 7.912, 20.014], [7.708, 1.191, 21.383], [2.279, 9.394, 18.062], [9.347, 2.612, 21.695], [7.71, 4.833, 20.141], [7.666, 7.796, 19.946], [0.736, 5.146, 19.815], [5.926, 7.876, 21.876], [9.539, 5.366, 21.63], [2.446, 9.569, 25.527], [5.888, 5.345, 21.707], [2.444, 2.885, 24.001], [2.444, 3.894, 20.138], [5.944, 8.134, 24.007], [9.455, 8.968, 20.086], [4.194, 6.731, 23.521], [6.027, 2.591, 21.84], [9.446, 9.566, 25.531], [7.694, 9.253, 23.714], [2.444, 1.509, 25.474], [9.434, 7.858, 21.84], [4.19, 2.631, 19.952], [4.196, 0.22, 25.098], [2.537, 9.112, 20.144], [9.596, 4.015, 20.029], [2.445, 6.76, 25.476], [0.694, 9.253, 23.711], [0.697, 6.732, 23.52], [4.277, 10.312, 19.89], [0.694, 4.003, 23.708], [5.944, 2.886, 24.001], [7.696, 0.219, 25.1], [2.442, 4.318, 25.528], [7.693, 6.733, 23.52], [2.513, 5.328, 21.587], [4.193, 1.482, 23.517], [7.695, 5.469, 25.1], [0.697, 1.481, 23.515], [9.445, 2.885, 24.001], [4.318, 5.131, 19.725], [5.946, 4.314, 25.53], [2.392, 0.103, 21.54], [4.194, 5.469, 25.102], [7.696, 1.481, 23.517], [5.915, 9.081, 20.251], [0.695, 5.469, 25.099], [9.445, 6.756, 25.474], [0.668, 1.267, 21.35], [4.195, 4.003, 23.713], [2.52, 7.867, 21.86], [9.445, 8.135, 24.005], [9.422, 0.044, 21.477], [4.198, 9.256, 23.71], [9.445, 1.505, 25.47], [7.418, 2.487, 16.87], [2.446, 8.136, 24.004], [4.185, 1.221, 21.378], [0.696, 0.22, 25.097], [6.267, 9.338, 14.616], [4.21, 6.492, 21.399], [0.739, 2.644, 19.882], [5.944, 9.563, 25.535], [4.303, 3.97, 16.034], [9.445, 4.316, 25.528], [2.42, 2.6, 21.848], [5.918, 3.898, 20.241], [7.379, 2.235, 19.553], [0.754, 6.487, 21.411], [5.946, 1.503, 25.468], [7.695, 4.003, 23.711], [5.942, 6.754, 25.476], [6.02, 0.056, 21.652], [2.652, 4.297, 18.083], [7.407, 1.24, 13.682], [9.002, 4.193, 17.999], [9.509, 0.954, 18.025], [4.246, 7.85, 19.895], [0.505, 9.824, 16.055], [9.881, 4.821, 14.805], [6.754, 0.349, 15.183], [1.043, 3.788, 16.121], [0.841, 6.746, 16.926], [4.894, 4.161, 13.473], [4.312, 2.62, 13.943], [4.308, 4.863, 17.524], [9.809, 8.766, 17.93], [0.911, 10.473, 17.687], [6.299, 0.153, 17.348], [5.195, 6.982, 13.243], [1.616, 1.486, 17.352], [10.315, 7.921, 16.289], [5.216, 1.514, 15.159], [8.28, 0.112, 16.022], [7.647, 10.273, 19.625], [0.657, 10.397, 19.685], [4.276, 6.484, 17.081], [8.738, 7.096, 15.841], [6.177, 4.37, 18.082], [7.729, 1.02, 18.021]]}, "structure_after_r2SCAN": {"cell_angstrom": [10.5, 10.5, 31.0], "elements": "Si Si O O O Si O Si Si O O Si O O Si O O O O O O Si O O Si Si Si Si O O O Si O O O O Si O Si O O O O O Si O O O Si O O Si O Si O O Si O O O Si O Si O O O O O Si O Si O Hf O Hf O O O O O O O O O Hf Hf Hf Hf O O O O O O O Hf Hf Hf O O O O O Hf Hf O O O O Hf O Hf O O O Hf O Hf Hf O Hf O O Hf O O O O Hf Hf Hf O Hf O O O O O Hf O Hf O O O O O O O O O O O Mo Ba O O Mo Mo O Mo O Ba O Mo O O O O O O O Mo", "tags": "1101001110111000010010110100001001100010000000110111110001011111001110111111111111212121212221121122212222212222121221221212122121211121211112221111111111111111111111111111", "positions_angstrom": [[8.579, 5.945, 11.802], [5.684, 7.505, 9.829], [6.332, 1.3, 5.465], [1.562, 6.526, 12.32], [5.314, 8.679, 8.672], [4.929, 1.329, 6.318], [4.525, 1.679, 12.332], [7.374, 3.446, 10.61], [0.623, 10.365, 11.758], [9.841, 3.925, 7.192], [5.889, 2.76, 10.391], [8.501, 0.978, 12.324], [1.399, 3.693, 11.688], [1.359, 10.039, 5.711], [8.41, 9.022, 7.659], [3.289, 8.158, 5.892], [5.456, 6.79, 6.688], [7.383, 4.872, 11.438], [3.045, 9.826, 7.904], [9.927, 9.384, 7.23], [4.425, 6.474, 10.282], [8.284, 3.799, 7.653], [3.209, 2.602, 10.174], [2.996, 2.902, 14.291], [10.483, 0.13, 6.357], [1.854, 7.892, 13.211], [7.74, 1.018, 6.239], [6.879, 6.454, 7.383], [4.402, 2.863, 6.399], [0.426, 1.409, 7.227], [1.364, 1.06, 10.968], [3.821, 6.833, 6.671], [3.861, 0.31, 5.628], [7.857, 4.849, 15.669], [8.26, 6.181, 13.402], [8.003, 7.577, 7.054], [0.567, 2.962, 7.618], [3.082, 6.84, 8.149], [1.593, 2.586, 10.486], [7.867, 2.301, 7.226], [8.279, 9.181, 9.251], [9.19, 0.723, 5.485], [6.716, 6.516, 9.002], [3.444, 5.372, 6.044], [4.472, 10.071, 8.678], [1.948, 3.514, 7.044], [10.054, 0.694, 12.714], [4.459, 0.294, 10.151], [2.856, 9.693, 6.274], [0.565, 7.889, 14.276], [8.246, 2.314, 11.433], [3.34, 5.773, 9.307], [6.164, 8.092, 11.193], [8.949, 5.701, 14.79], [8.104, 3.951, 9.245], [0.556, 2.949, 9.236], [3.469, 4.04, 6.994], [1.658, 9.354, 12.472], [7.447, 10.14, 7.021], [3.241, 7.772, 13.912], [8.093, 4.029, 17.033], [10.248, 9.424, 10.793], [1.088, 5.286, 11.399], [9.973, 5.284, 11.349], [3.98, 4.497, 8.499], [5.157, 0.792, 7.852], [1.918, 5.49, 10.007], [7.925, 10.125, 11.66], [4.551, 1.834, 10.678], [7.414, 4.981, 6.958], [8.679, 8.978, 10.773], [8.654, 7.435, 11.221], [8.285, 6.406, 21.176], [1.316, 7.873, 19.748], [8.278, 1.179, 21.109], [2.85, 9.314, 17.779], [9.932, 2.579, 21.468], [8.26, 4.862, 19.885], [8.238, 7.813, 19.68], [1.265, 5.09, 19.555], [6.486, 7.842, 21.588], [10.089, 5.325, 21.385], [3.02, 9.518, 25.25], [6.434, 5.315, 21.448], [3.018, 2.834, 23.724], [2.986, 3.853, 19.87], [6.517, 8.082, 23.73], [10.046, 8.94, 19.818], [4.768, 6.679, 23.244], [6.59, 2.546, 21.576], [10.019, 9.514, 25.255], [8.268, 9.201, 23.437], [3.017, 1.458, 25.197], [10.006, 7.813, 21.568], [4.76, 2.604, 19.682], [4.77, 0.168, 24.822], [3.103, 9.079, 19.86], [10.107, 3.962, 19.816], [3.018, 6.708, 25.2], [1.268, 9.201, 23.434], [1.271, 6.68, 23.243], [4.828, 10.283, 19.622], [1.268, 3.951, 23.432], [6.518, 2.834, 23.725], [8.269, 0.167, 24.823], [3.016, 4.266, 25.251], [8.266, 6.681, 23.244], [3.07, 5.285, 21.313], [4.767, 1.43, 23.241], [8.269, 5.418, 24.823], [1.271, 1.429, 23.239], [10.018, 2.833, 23.724], [4.853, 5.088, 19.437], [6.52, 4.262, 25.254], [2.955, 0.061, 21.267], [4.768, 5.418, 24.825], [8.27, 1.429, 23.24], [6.47, 9.046, 19.958], [1.269, 5.417, 24.822], [10.019, 6.704, 25.197], [1.241, 1.225, 21.073], [4.769, 3.952, 23.436], [3.096, 7.825, 21.574], [10.018, 8.083, 23.728], [9.98, 0.019, 21.175], [4.771, 9.204, 23.433], [10.018, 1.453, 25.193], [7.949, 2.436, 16.683], [3.019, 8.084, 23.727], [4.752, 1.183, 21.096], [1.269, 0.168, 24.82], [6.634, 9.107, 14.599], [4.763, 6.456, 21.115], [1.284, 2.598, 19.606], [6.518, 9.512, 25.259], [4.972, 3.527, 15.984], [10.019, 4.264, 25.252], [2.986, 2.557, 21.562], [6.488, 3.872, 20.006], [8.061, 2.259, 19.337], [1.307, 6.435, 21.137], [6.519, 1.452, 25.192], [8.269, 3.952, 23.434], [6.516, 6.703, 25.2], [6.606, 0.017, 21.342], [3.157, 4.232, 17.799], [7.688, 1.153, 13.746], [9.527, 4.184, 17.758], [10.094, 0.967, 17.73], [4.818, 7.812, 19.6], [0.978, 9.78, 15.812], [10.293, 4.946, 14.576], [6.987, 0.154, 15.151], [1.222, 3.761, 16.089], [1.244, 6.736, 16.609], [5.434, 3.974, 13.48], [4.634, 2.544, 13.961], [4.844, 4.681, 17.269], [10.308, 8.785, 17.726], [1.499, 10.418, 17.405], [6.67, 0.187, 17.176], [5.38, 6.857, 13.228], [2.231, 1.409, 17.04], [10.666, 7.91, 16.07], [5.388, 1.133, 15.016], [8.655, -0.014, 15.97], [8.206, 10.277, 19.281], [1.242, 10.371, 19.403], [4.806, 6.186, 16.509], [9.056, 7.081, 15.767], [6.716, 4.33, 17.906], [8.315, 0.917, 17.711]]}, "run_times": ["melt and quench of 2 cells with the learned potential PET-MAD, 64 runs (172 atoms): 2,215 to 5,011 s each on 4 vCPUs (AMD EPYC, Intel Xeon).", "r²SCAN relaxation, 128 runs (172 atoms): 112 to 2,247 s each on 16 vCPUs (AMD EPYC, Intel Xeon).", "HSE06 single point, 4 runs (172 atoms): 556 to 752 s each on 16 vCPUs (AMD EPYC, Intel Xeon)."]}